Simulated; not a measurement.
{"formula": "SbSBr", "space_group": "Pnma", "property": "Seebeck coefficient against doping and temperature", "of": {"carriers": "electrons"}, "method": {"name": "Boltzmann equation at a constant relaxation time, on r²SCAN's bands with spin–orbit coupling and without rVV10", "program": "The DFT code and BoltzTraP2 26.3.1", "known_error": "In our only tests with gaps over 1 eV in r²SCAN, on three oxides and TiCoSb, whose gaps reach 2.2 eV, it fell short of all 14 measured coefficients, typically by a third. Our checks add no k-points between the lines that a note describes, so a value can occasionally be off by several times what they show, above all where many bands cross near an edge, as in a supercell."}, "notes": ["Each mass is that of one parabolic band with as many electrons and the same conductivity or Seebeck coefficient.", "The values without an axis are for grains of all orientations side by side.", "While one sign of carrier conducts, the coefficient depends on how the relaxation time changes with energy, and not on its length. The second set of values has scattering in proportion to the density of states, which in doped crystals missed measurements by more, nearly always falling short, and sometimes had the wrong sign.", "The highest power factor is sought among the dopings of 10¹⁷ to 10²¹ per cm³ that give the coefficient the carriers' own sign, and leave the Fermi level within 0.5 eV of the gap.", "Doping only moves the Fermi level in the static crystal's bands, which is crude at 10²¹ per cm³. Phonon drag and polarons are left out, and whether the crystal can be so doped or so heated isn't calculated.", "The remaining notes are on the crystal's structure and ground state.", "The gap in r²SCAN+rVV10 is typically 20 to 30% too narrow, by our tests."], "values": {"net_doping_per_cm3": [1e+18, 1e+19, 1e+20, 1e+21], "seebeck_coefficient_microvolt_per_K": {"300 K": [-565, -367, -177, -25], "600 K": [-631, -433, -236, -56], "900 K": [-667, -469, -271, -85]}, "seebeck_coefficient_with_scattering_by_density_of_states_microvolt_per_K": {"300 K": [-527, -331, -156, -10], "600 K": [-612, -414, -220, -26], "900 K": [-645, -447, -249, -49]}, "seebeck_coefficient_by_axis_microvolt_per_K": {"a": {"300 K": [null, null, null, -31], "600 K": [null, null, null, -87], "900 K": [null, null, null, -131]}, "b": {"300 K": [-571, -373, -182, -25], "600 K": [-635, -436, -239, -52], "900 K": [-667, -469, -271, -78]}, "c": {"300 K": [-553, -356, -165, -24], "600 K": [-621, -423, -227, -58], "900 K": [-661, -463, -266, -88]}}, "conductivity_over_relaxation_time_1e18_per_ohm_m_s": {"300 K": [0.048, 0.48, 4.6, 33], "600 K": [0.042, 0.42, 4.1, 31], "900 K": [0.037, 0.37, 3.6, 28]}, "conductivity_over_relaxation_time_by_axis_1e18_per_ohm_m_s": {"a": {"300 K": [null, null, null, 7.5], "600 K": [null, null, null, 7.8], "900 K": [null, null, null, 8.1]}, "b": {"300 K": [0.096, 0.96, 9.4, 72], "600 K": [0.087, 0.87, 8.5, 66], "900 K": [0.078, 0.77, 7.6, 59]}, "c": {"300 K": [0.036, 0.36, 3.3, 20], "600 K": [0.029, 0.29, 2.7, 19], "900 K": [0.024, 0.24, 2.4, 18]}}, "undoped_seebeck_coefficient_microvolt_per_K": {"900 K": -648}, "undoped_seebeck_coefficient_with_scattering_by_density_of_states_microvolt_per_K": {"900 K": -894}, "undoped_seebeck_coefficient_by_axis_microvolt_per_K": {"a": {"900 K": null}, "b": {"900 K": -851}, "c": {"900 K": -423}}, "undoped_conductivity_over_relaxation_time_1e18_per_ohm_m_s": {"900 K": 0.00011}, "undoped_conductivity_over_relaxation_time_by_axis_1e18_per_ohm_m_s": {"a": {"900 K": 3.8e-05}, "b": {"900 K": 0.0002}, "c": {"900 K": 8e-05}}, "undoped_carriers_of_each_sign_per_cm3": {"900 K": 2300000000000000.0}, "fermi_level_above_the_conduction_band_bottom_eV": {"300 K": [-0.11, -0.05, 0.02, 0.22], "600 K": [-0.27, -0.15, -0.02, 0.21], "900 K": [-0.45, -0.27, -0.08, 0.19]}, "conductivity_mass_in_electron_masses": {"300 K": [0.58, 0.59, 0.62, 0.85], "600 K": [0.67, 0.67, 0.69, 0.91], "900 K": [0.76, 0.76, 0.78, 1.0]}, "seebeck_mass_in_electron_masses": {"300 K": [1.7, 1.7, 1.7, 0.84], "600 K": [1.5, 1.5, 1.4, 0.95], "900 K": [1.3, 1.3, 1.2, 1.0]}, "highest_power_factor_over_relaxation_time_1e10_W_per_m_K2_s": {"300 K": 14, "600 K": 25, "900 K": 33}, "doping_at_that_power_factor_per_cm3": {"300 K": 1e+20, "600 K": 2e+20, "900 K": 3e+20}, "seebeck_coefficient_at_that_power_factor_microvolt_per_K": {"300 K": -164, "600 K": -178, "900 K": -180}, "gap_of_these_bands_eV": 1.9}, "structure": {"cell": {"a": 8.332, "b": 3.948, "c": 9.774}, "sites": [["Sb", "4c", 0.1199, 0.25, 0.1331], ["S", "4c", 0.339, 0.25, 0.4531], ["Br", "4c", 0.0129, 0.25, 0.6762]], "relaxed_in": "r²SCAN+rVV10", "starting_structure": "a measured one from the Crystallography Open Database"}, "ground_state": {"method": "r²SCAN+rVV10", "program": "dft", "energy_above_hull_meV_per_atom": 0, "magnetic_order": "none"}, "notes_on_the_results": {"notes": ["The bands have a gap of 1.90 eV, against a gap of 1.99 eV without spin–orbit coupling.", "Within 0.3 eV of their bottom, the conduction bands have minima at a point near k = (0.23, 0, 0.33) (4 valleys) and at a point near k = (0.37, 0.22, 0) (4 valleys, 0.27 eV higher). Here k is in the reciprocal axes of the conventional cell. Valleys with a barrier of under 15 meV between them count as one. Where two bands cross, the interpolation can make the crossing look like a valley.", "The sums count the calculated bands' states within 1.2 eV of the band edges, with BoltzTraP2's limit on the Fermi function's argument (fd._FD_XMAX) set to 60. For the second set, our script finds the mean squared velocity at each energy in bins of 0.005 meV, on up to eight randomly shifted k-meshes.", "BoltzTraP2 interpolated the bands from 765 k-points that symmetry leaves distinct, and misses further points near the edges by about 1 meV. The crystal's lattice planes lie up to 9.8 Å apart, so each k-point near a band edge was put on a line of 12 across the zone, at right angles to those planes. As a check, the sums were repeated with lines of half as many, and with a Fourier series that is smoother from one line to the next, each time with other random shifts. That changes the given tables of Seebeck coefficients and conductivities by 5% or less, with a coefficient's size taken as at least 86 μV/K and at most 500. Any that it changes by over 5%, or doesn't give, is null, as is an axis's coefficient wherever its conductivity is. So is any mass or power factor that rests on one, or itself changes by over 10%, or whose best doping isn't settled.", "The undoped values hang on the gap, and the coefficient above all on the assumption that electrons and holes have the same relaxation time. At 900 K they hold only for a perfect crystal, since a real one's defects can outnumber so few carriers. At 300 and 600 K so few carriers cross the gap that they aren't given."]}, "run_times": {"this_property": ["r²SCAN single point, 2 runs (12 atoms): 10 s (36 k-points) and 26 s (126 k-points) on 4 vCPUs (Intel Xeon).", "r²SCAN single point with band energies (12 atoms, 36 k-points, bands at 69 k-points): 9 s on 16 vCPUs (Intel Xeon).", "r²SCAN single point with band energies, 2 runs (12 atoms, 36 k-points): 14 s (bands at 7 k-points) and 26 s (bands at 33 k-points) on 4 vCPUs (Intel Xeon).", "r²SCAN+SOC single point with band energies, 4 runs (12 atoms, 36 k-points): from 10 s (bands at 32 k-points) to 81 s (bands at 139 k-points) on 16 vCPUs, summing to 2.5 min.", "r²SCAN+SOC single point with band energies, 2 runs (12 atoms, 36 k-points, bands at 224 k-points): 58 s to 2.4 min each on 16 vCPUs (Intel Xeon).", "BoltzTraP2, band interpolation and Boltzmann transport, 3 runs (12 atoms, 14 bands): from 19 s (520 irreducible k-points) to 29 s (765 irreducible k-points) on 4 vCPUs (AMD EPYC), summing to 69 s.", "BoltzTraP2, band interpolation and search for valleys (12 atoms, 14 bands, 323 irreducible k-points): 12 s on 4 vCPUs (AMD EPYC).", "Together these used 1.8 vCPU-hours."]}}